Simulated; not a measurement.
{"formula": "Zn2GaV3O8", "space_group": "R-3", "property": "phonon spectrum", "method": {"name": "harmonic phonons by finite displacements in r²SCAN+U", "program": "The DFT code for the forces and phonopy 4.13 for the interpolation, with our own scripts for the force constants and sums", "known_error": "In our tests of r²SCAN on magnetic insulators, mostly with a U, the highest optical frequency at Γ, without any longitudinal shift, was typically 1% from the measured one and at worst 35% (17 crystals), and the entropy, which lacks the spins' part, up to 22% too low (4)."}, "notes": ["The force constants are from frozen waves at 4 distinct wavevectors, on a superlattice that is at least 11 Å across.", "The LO–TO splitting is from Born charges and ε∞ found by perturbation theory with PBEsol+U, on the crystal as relaxed in PBEsol+U, with a U of 2.4 eV on V, so the longitudinal modes and the highest frequency are less sure than the rest.", "The optical frequencies at Γ are without the shift of the longitudinal modes.", "The sums over the modes are given whether or not the crystal survives to each temperature, and leave out anharmonicity, thermal expansion and the spins' part.", "An instability between the calculated wavevectors could be missed, as could a weak one to a uniform strain.", "The Debye temperature is that of a Debye spectrum with the same mean frequency, and can lie far from the usual one, which rests on the sound waves.", "The dispersion's lines are in the reciprocal axes of the conventional cell, and run from Γ up to the wave that doubles the primitive cell. A point with * is interpolated, which is least sure for the lowest branches, and can make a real mode imaginary. At ζ = 0 the longitudinal modes have their shift for that direction.", "Wavevectors q are in the reciprocal axes of the conventional cell.", "The remaining notes are on the crystal's structure and ground state.", "In our tests on oxides, the gap in r²SCAN with a U missed measured ones by 0.5 eV on average, and was about as often too wide as too narrow.", "r²SCAN+U can choose the wrong magnetic order, or give one to a crystal that really has none.", "With a U, an order of the d orbitals can distort a crystal far more than it really does."], "caution": "Some of these results are doubtful; see the notes after them.", "values": {"has_imaginary_modes": false, "highest_frequency_cm-1": 704, "optical_frequencies_at_gamma_cm-1": [159, 160, 160, 176, 176, 178, 181, 181, 187, 252, 252, 319, 337, 337, 355, 355, 376, 383, 404, 404, 418, 423, 423, 430, 430, 476, 476, 485, 491, 497, 497, 577, 577, 584, 585, 585, 599, 652, 683], "highest_longitudinal_frequency_at_gamma_cm-1": 684, "frequencies_at_zone_boundary_cm-1": {"q = (0, 0, 3/2)": [99, 99, 123, 123, 150, 172, 172, 178, 187, 236, 236, 252, 252, 257, 258, 317, 317, 363, 378, 378, 394, 394, 398, 402, 434, 434, 448, 448, 461, 461, 508, 513, 513, 555, 563, 563, 568, 568, 613, 622, 671, 704], "q = (1/2, 0, 1/2)": [100, 100, 126, 130, 155, 160, 162, 181, 192, 205, 232, 252, 254, 264, 291, 307, 313, 363, 370, 381, 387, 388, 411, 422, 431, 436, 437, 459, 472, 487, 506, 514, 533, 542, 564, 569, 571, 572, 620, 632, 651, 684], "q = (0, 1/2, 1)": [116, 121, 134, 145, 163, 169, 172, 176, 206, 231, 232, 251, 255, 274, 275, 279, 329, 331, 367, 388, 393, 395, 409, 432, 436, 440, 445, 452, 464, 470, 531, 534, 535, 543, 547, 564, 568, 581, 627, 640, 644, 647]}, "dispersion_cm-1": {"(ζ, 0, 0)": {"ζ = 0": [0, 0, 0, 159, 159, 160, 176, 178, 181, 181, 184, 187, 252, 259, 319, 337, 342, 355, 355, 376, 383, 404, 404, 418, 423, 427, 430, 476, 476, 485, 491, 495, 497, 532, 577, 584, 585, 585, 599, 651, 652, 683], "ζ = 3/4*": [94, 110, 130, 150, 152, 162, 172, 190, 195, 204, 207, 219, 256, 274, 297, 313, 314, 362, 374, 383, 388, 391, 404, 413, 430, 441, 446, 453, 460, 475, 505, 519, 524, 550, 558, 566, 572, 574, 611, 636, 659, 686], "ζ = 3/2": [116, 121, 134, 145, 163, 169, 172, 176, 206, 231, 232, 251, 255, 274, 275, 279, 329, 331, 367, 388, 393, 395, 409, 432, 436, 440, 445, 452, 464, 470, 531, 534, 535, 543, 547, 564, 568, 581, 627, 640, 644, 647]}, "(ζ, ζ, 0)": {"ζ = 0": [0, 0, 0, 159, 159, 160, 176, 178, 181, 181, 184, 187, 252, 259, 319, 337, 342, 355, 355, 376, 383, 404, 404, 418, 423, 427, 430, 476, 476, 485, 491, 495, 497, 532, 577, 584, 585, 585, 599, 651, 652, 683], "ζ = 1/3*": [114, 126, 135, 138, 160, 163, 174, 191, 194, 197, 238, 239, 261, 276, 284, 292, 320, 347, 370, 385, 388, 399, 405, 430, 432, 438, 441, 455, 471, 475, 521, 526, 536, 552, 554, 562, 569, 574, 629, 638, 640, 662], "ζ = 1/2": [116, 121, 134, 145, 163, 169, 172, 176, 206, 231, 232, 251, 255, 274, 275, 279, 329, 331, 367, 388, 393, 395, 409, 432, 436, 440, 445, 452, 464, 470, 531, 534, 535, 543, 547, 564, 568, 581, 627, 640, 644, 647]}, "(0, 0, ζ)": {"ζ = 0": [0, 0, 0, 159, 159, 162, 176, 176, 178, 181, 181, 189, 252, 252, 335, 337, 337, 355, 355, 376, 404, 404, 405, 423, 423, 423, 430, 430, 476, 476, 491, 497, 497, 545, 577, 577, 584, 585, 585, 650, 683, 684], "ζ = 3/4*": [62, 62, 128, 147, 147, 167, 174, 174, 182, 185, 199, 199, 259, 259, 321, 327, 327, 368, 368, 376, 392, 397, 397, 413, 429, 429, 439, 439, 469, 469, 500, 505, 505, 548, 568, 568, 580, 580, 599, 637, 674, 697], "ζ = 3/2": [99, 99, 123, 123, 150, 172, 172, 178, 187, 236, 236, 252, 252, 257, 258, 317, 317, 363, 378, 378, 394, 394, 398, 402, 434, 434, 448, 448, 461, 461, 508, 513, 513, 555, 563, 563, 568, 568, 613, 622, 671, 704]}}, "density_of_states": {"bin_width_cm-1": 40, "percent_of_modes": [0, 1, 3, 8, 11, 5, 6, 5, 3, 10, 10, 8, 5, 7, 9, 4, 4, 1]}, "mean_frequency_cm-1": 377, "mean_frequency_by_element_cm-1": {"Zn": 187, "Ga": 233, "V": 300, "O": 471}, "debye_temperature_of_the_mean_frequency_K": 723, "widest_gap_cm-1": 0, "zero_point_energy_meV_per_atom": 70.1, "vibrational_free_energy_meV_per_atom": {"50 K": 70, "100 K": 69, "200 K": 62, "298 K": 49, "600 K": -29, "1000 K": -187}, "vibrational_entropy_J_per_K_mol_atoms": {"50 K": 0.6, "100 K": 3.2, "200 K": 10.1, "298 K": 16.7, "600 K": 31.6, "1000 K": 43.7}, "isochoric_heat_capacity_J_per_K_mol_atoms": {"50 K": 1.7, "100 K": 6.2, "200 K": 14.2, "298 K": 18.7, "600 K": 23.1, "1000 K": 24.2}, "isochoric_specific_heat_at_298_K_J_per_g_K": 0.544, "mean_on_site_force_constant_N_per_m": {"Zn": 163, "Ga": 271, "V": 323, "O": 224}, "rms_displacement_along_one_axis_at_298_K_Å": {"Zn": 0.071, "Ga": 0.062, "V": 0.06, "O": 0.068}, "rms_displacement_along_one_axis_at_0_K_Å": {"Zn": 0.04, "Ga": 0.036, "V": 0.037, "O": 0.051}, "rms_displacement_by_axis_at_298_K_Å": {"Zn": {"c": 0.073, "perpendicular to c": 0.07}, "Ga": {"c": 0.056, "perpendicular to c": 0.065}, "V": {"c": 0.061, "perpendicular to c": 0.06}, "O": {"c": 0.068, "perpendicular to c": 0.068}}}, "structure": {"cell": {"a": 5.915, "c": 14.672}, "sites": [["Zn", "6c", 0, 0, 0.3744], ["Ga", "3a", 0, 0, 0], ["V", "9d", 0.5, 0, 0.5], ["O", "6c", 0, 0, 0.2387], ["O", "18f", 0.0298, 0.5068, 0.7513]], "relaxed_in": "r²SCAN+U (U = 1 eV on V)", "starting_structure": "a guess, made by putting other elements into another crystal's structure, and relaxing or resizing it with learned potentials"}, "ground_state": {"method": "r²SCAN+U", "program": "dft", "energy_above_hull_meV_per_atom": 8, "magnetic_order": "antiferromagnetic"}, "notes_on_the_results": {"notes": ["The zone's boundary is listed only where a wave doubles the cell. The softest mode there has 44% of its kinetic energy on V, 32% on Zn and 24% on O, and moves the atoms mostly perpendicular to c.", "The spectrum has no gap wider than 6 cm⁻¹.", "The forces are those of its calculated antiferromagnetic order at 0 K.", "Its d or f orbitals are ordered, and how its modes split depends on which of their states the search found.", "The remaining notes are on the crystal's structure and ground state.", "The crystal's structure is within 0.1 Å of space group R-3m.", "The crystal's relaxation began in space group R-3m with 14 atoms in the primitive cell, and didn't keep that symmetry."]}, "run_times": {"this_property": ["r²SCAN+U single point, 72 runs (spin-polarised): from 17 s (28 atoms, 108 k-points) to 2.2 min (56 atoms, 54 k-points) on 16 vCPUs, summing to 95 min.", "PBEsol+U single point, 2 runs (28 atoms, 32 k-points, spin-polarised): 14 to 16 s each on 4 vCPUs (AMD EPYC).", "PBEsol+U search for the lowest filling of the orbitals (28 atoms, 16 k-points, spin-polarised, light settings): 2.6 min on 4 vCPUs (AMD EPYC).", "PBEsol+U relaxation, 2 runs (28 atoms, spin-polarised): 18 s (32 k-points, 8 steps) and 19 s (196 k-points, 2 steps) on 16 vCPUs (AMD EPYC).", "PBEsol+U single point with band energies, 2 runs (28 atoms, 196 k-points, spin-polarised): 25 s (bands at 52 k-points) and 25 s (bands at 45 k-points) on 16 vCPUs (AMD EPYC).", "PBEsol+U DFPT permittivity and Born charges with their ground state (28 atoms, 64 k-points, further k-points of its own for the field's response, spin-polarised): 81 s on 16 vCPUs (AMD EPYC).", "phonopy, phonon spectrum and thermal properties from given force constants (14 atoms): 8 s on 4 vCPUs (AMD EPYC).", "phonopy, phonon density of states from given force constants (14 atoms): 5 s on 4 vCPUs (AMD EPYC).", "phonopy, phonon dispersion from given force constants (14 atoms): 2 s on 4 vCPUs (AMD EPYC).", "Together these used 26 vCPU-hours."]}}